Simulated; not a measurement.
{"formula": "CaAg2ZrF8", "space_group": "Pmmm", "property": "band gap", "method": {"name": "HSE06, without phonons or spin–orbit coupling, but for the values that name the coupling", "program": "dft"}, "notes": ["Coordinates of k are in the reciprocal axes of the conventional cell."], "values": {"band_gap_eV": 4.53, "gap_type": "indirect", "valence_top_at": "zone-boundary point k = (0.5, 0, 0.5)", "conduction_bottom_at": "Γ", "least_direct_gap_eV": 4.59, "least_direct_gap_at": "Γ", "band_gap_with_spin_orbit_eV": 4.46}, "structure": {"cell": {"a": 3.732, "b": 5.867, "c": 7.608}, "sites": [["Ag", "2q", 0, 0, 0.235], ["Ca", "1f", 0.5, 0.5, 0], ["Zr", "1h", 0.5, 0.5, 0.5], ["F", "2m", 0, 0.2729, 0], ["F", "2n", 0, 0.3023, 0.5], ["F", "4v", 0.5, 0.2889, 0.2815]], "relaxed_in": "r²SCAN", "starting_structure": "a calculated one from the Alexandria database"}, "ground_state": {"method": "r²SCAN", "program": "dft", "energy_above_hull_meV_per_atom": 61, "band_gap_eV": 2.97, "magnetic_order": "none"}, "notes_on_the_results": {"notes": ["The gap with spin–orbit coupling is HSE06's, less the 0.07 eV that the coupling takes from the gap in r²SCAN on this structure."], "on_the_method": {"known_error": "In our tests on ten ionic halides to which it gave 4 to 6 eV, HSE06 was 1.1 to 2.6 eV narrower than the measured band gap."}}, "run_times": {"this_property": ["HSE06 single point with band energies (12 atoms, 72 k-points, bands at 4 k-points): 22 s on 16 vCPUs (AMD EPYC).", "r²SCAN+SOC single point with band energies (12 atoms, 48 k-points, with a search for the band edges over many further k-points): 9 s on 16 vCPUs (AMD EPYC).", "Together these used 8.3 vCPU-minutes.", "Of these, the runs added for a study of the band edges with spin–orbit coupling (methods run: r²SCAN+SOC) used 2.4 vCPU-minutes.", "A calculation may also rest on runs that weren't added for it."]}}